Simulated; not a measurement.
{"formula": "K3NaPo2", "space_group": "Ibam", "property": "electric field gradients and quadrupole couplings", "method": {"name": "r²SCAN+rVV10", "program": "dft", "known_error": "In our tests on 74 crystals, 83 quadrupole couplings of various elements lay typically 10% from the measured ones, and within 25% four times in five, though small ones can be far off."}, "notes": ["The gradients are for atoms at rest. Vzz is the tensor's principal value of largest size. A coupling is the size of eQVzz/h, for the isotope's tabulated quadrupole moment Q (Stone, IAEA, INDC(NDS)-0833, 2021). A site's number counts its element's sites in the structure's order.", "Spin–orbit coupling is left out, which can move the gradients at and beside Po. In our tests it moved some heavy elements' by next to nothing, and Bi's in Bi₂Se₃ by over half.", "We haven't compared a gradient at Po with measurement, so the known error doesn't cover it.", "The remaining notes are on the crystal's structure and ground state.", "Nearly all the compounds of Po from which the hull is built are copies of like elements' compounds, so a missing competing phase is likelier than usual.", "Without spin–orbit coupling, the gap in r²SCAN+rVV10 of a compound of Pb, Bi or Po can be far wider than the real one, as it is in PbTe and Bi₂Te₃.", "With spin–orbit coupling a gap in r²SCAN+rVV10 is usually too narrow, so it needn't be nearer the real one than the gap without."], "caution": "Some of these results are doubtful; see the notes after them.", "values": {"sites": {"K1": {"Vzz_1e21_V_per_m2": 1.44, "asymmetry": 0.24, "isotope": "39K", "quadrupole_coupling_size_MHz": 2.1, "highest_NQR_line_MHz": 1.06}, "K2": {"Vzz_1e21_V_per_m2": 0.93, "asymmetry": 0.19, "isotope": "39K", "quadrupole_coupling_size_MHz": 1.35, "highest_NQR_line_MHz": 0.68}, "Na": {"Vzz_1e21_V_per_m2": -0.37, "asymmetry": 0.86, "Vzz_axis": "along b", "isotope": "23Na", "quadrupole_coupling_size_MHz": 0.938, "highest_NQR_line_MHz": 0.523}, "Po": {"Vzz_1e21_V_per_m2": 14.3, "asymmetry": 0.6}}}, "structure": {"cell": {"a": 7.496, "b": 17.572, "c": 7.317}, "sites": [["K", "4a", 0, 0, 0.25], ["K", "8j", 0.2432, 0.3207, 0], ["Na", "4b", 0.5, 0, 0.25], ["Po", "8j", 0.2269, 0.6194, 0]], "relaxed_in": "r²SCAN+rVV10", "starting_structure": "a guess, made by putting other elements into another crystal's structure, with its cell estimated from like compounds, by learned potentials and a fit to DFT's volumes"}, "ground_state": {"method": "r²SCAN+rVV10", "program": "dft", "energy_above_hull_meV_per_atom": 36, "magnetic_order": "none"}, "notes_on_the_results": {"notes": ["Where the asymmetry is near 1, Vzz's sign and axis say little."]}, "run_times": {"this_property": ["r²SCAN+rVV10 single point with electric field gradients (12 atoms, 75 k-points): 64 s on 4 vCPUs (Intel Xeon)."]}}